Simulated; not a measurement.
{"formula": "La2CoGeO6", "space_group": "R-3", "property": "Bader charges", "method": {"name": "r²SCAN+U (U = 2.3 eV on Co), with Bader's analysis of the density", "program": "our DFT code", "known_error": "In our tests on over 100 crystals, our DFT code's and VASP's mean charges of an element differed by 0.01 e in the median, and by about 0.3 e at most, in perchlorates, where our DFT code's match a calculation with all the electrons."}, "notes": ["A Bader charge is not an oxidation state: in a salt it's usually smaller, and in an alloy it also counts how the atoms share the space.", "Our own script averages the atoms' charges, and gives any maximum of the density on a bond between two like atoms of a non-metal or metalloid to those atoms.", "The remaining notes are on the crystal's structure and ground state.", "In our tests on oxides, the gap in r²SCAN with a U missed measured ones by 0.5 eV on average, and was about as often too wide as too narrow.", "r²SCAN+U can choose the wrong magnetic order, or give one to a crystal that really has none."], "structure": {"cell": {"a": 5.563, "c": 13.357}, "sites": [["La", "6c", 0, 0, 0.2515], ["Co", "3a", 0, 0, 0], ["Ge", "3b", 0, 0, 0.5], ["O", "18f", 0.0189, 0.4431, 0.2474]], "relaxed_in": "r²SCAN+U (U = 2.3 eV on Co)", "starting_structure": "a calculated one from the Alexandria database"}, "values": {"mean_charges_e": {"La": 2.16, "Co": 1.4, "Ge": 2.51, "O": -1.37}, "mean_basin_volumes_Å3": {"La": 17.4, "Co": 8.5, "Ge": 5.9, "O": 11.7}}, "ground_state": {"method": "r²SCAN+U", "program": "our DFT code", "energy_above_hull_meV_per_atom": 0, "magnetic_order": "antiferromagnetic"}, "run_times": {"this_property": ["Our DFT code, r²SCAN+U single point with Bader charges (20 atoms, 200 k-points, spin-polarised): 61 s on 16 vCPUs (AMD EPYC)."]}}